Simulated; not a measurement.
{"formula": "SiC", "crystal": "3C-SiC", "space_group": "F-43m", "property": "how much a point defect lowers the lattice thermal conductivity", "of": {"defect": "La on C's site", "site": "4c (0.25, 0.25, 0.25)", "charge": 2, "unpaired_electrons": 1, "masses_amu": {"La": 138.9, "C": 12.0}, "1e20_per_cm3_as_percent_of_the_atoms": 0.1}, "method": {"programs": "VASP 6.6.1, with our own scripts for the relaxations and force constants", "steps": ["The defect's spin and starting structure were taken from a separate search of ours in VASP, among several structures. By that search's energies in r²SCAN, set against HSE06's band edges, this is its stable charge for Fermi levels from 1.01 to 1.86 eV above the valence-band top, in a gap of 2.23 eV.", "The aim was to relax it in r²SCAN in supercells of 64 and 216 sites, and in HSE06 and PBEsol in 64, in a uniform background charge, and to take its force constants from moving the nearby atoms by ±0.02 Å, for its scattering of phonons. The runs have a cutoff of 420 eV and one k-point, away from Γ, but for r²SCAN's relaxation in the small supercell, which has 4 symmetric ones."], "sites_in_the_supercells": {"small": 64, "large": 216}}, "no_result": "The electrons didn't reach self-consistency in r²SCAN by any of the solvers that were tried.", "structure": {"host": {"cell_in_Å": {"r²SCAN": {"a": 4.354}, "HSE06": {"a": 4.344}, "PBEsol": {"a": 4.358}}, "sites_in_r²SCAN": [["Si", "4a", 0.0, 0.0, 0.0], ["C", "4c", 0.25, 0.25, 0.25]], "starting_structure": "a measured one from the Crystallography Open Database"}}, "notes": ["VASP prints its BRMIX warning once in a charged cell's first, rough run, since that starts from neutral atoms' density. That one is harmless."], "run_times": ["r²SCAN relaxation in VASP, 8 runs (64 to 216 atoms): 1,512 to 9,978 s each on 32 vCPUs (AMD EPYC, Intel Xeon).", "r²SCAN relaxation in VASP (64 atoms): 106 s on 16 vCPUs (AMD EPYC).", "r²SCAN force constants in VASP, 3 runs (64 atoms): 399 to 2,621 s each on 16 vCPUs (AMD EPYC, Intel Xeon).", "the change in the force constants, and the supercell's stability, 2 runs: 2 s each on 4 vCPUs (AMD EPYC).", "a relaxation in VASP, with no result: 8,675 s on 32 vCPUs (Intel Xeon).", "r²SCAN force constants in VASP, 9 runs (216 atoms): 5,356 to 22,494 s each on 32 vCPUs (AMD EPYC, Intel Xeon).", "force constants in VASP, with no result, 2 runs: 17,031 to 22,345 s each on 32 vCPUs (AMD EPYC).", "HSE06 relaxation in VASP (64 atoms): 666 s on 16 vCPUs (Intel Xeon).", "PBEsol relaxation in VASP (64 atoms): 375 s on 16 vCPUs (AMD EPYC).", "PBEsol force constants in VASP (64 atoms): 1,100 s on 16 vCPUs (AMD EPYC)."]}